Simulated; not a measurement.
{"formula": "Cu3Se2", "space_group": "P-42_1m", "property": "phonon-limited electrical resistivity", "method": {"name": "An attempt at harmonic phonons and their coupling to the electrons by linear response in r²SCAN, without spin–orbit coupling, and then at the Boltzmann equation, whose result our own script scales to the converged plasma energy", "program": "dft", "known_error": "In our tests it gave 0.35 to 1.6 times the measured resistivities of 37 compounds, and typically 0.85 times."}, "caution": "Some of these results are doubtful; see the notes after them.", "structure": {"cell": {"a": 6.336, "c": 4.32}, "sites": [["Cu", "2a", 0, 0, 0], ["Cu", "4e", 0.145, 0.645, 0.2396], ["Se", "4e", 0.2697, 0.7697, 0.7356]], "relaxed_in": "r²SCAN", "starting_structure": "a measured one from the Crystallography Open Database"}, "values": {"resistivity_300K_microohm_cm": null}, "ground_state": {"method": "r²SCAN", "program": "dft", "energy_above_hull_meV_per_atom": 0, "magnetic_order": "ferromagnetic", "kind_of_order_is_decided_in_this_method": false}, "notes_on_the_results": {"notes": ["No value is given. The ground state has moments, which a run in PBEsol didn't keep, and this calculation is of the crystal without them.", "The run's numbers follow all the same. They may be far off.", "The DFT code relaxed the crystal again in r²SCAN, where its volume is 0.1% smaller. Linear response gave its harmonic phonons and their coupling to the electrons, on a mesh that stands for a supercell 12 Å wide. The electrons' smearing of 0.4 eV, with which the phonons were calculated, can hide a weak charge-density wave. For the sums over the Fermi surface, the phonons and their coupling were interpolated onto a much denser mesh.", "By the Boltzmann equation, phonons give a perfect crystal 112 μΩ cm at 300 K, as the inverse of its mean conductivity. It is 104 in the plane of a and b, and 133 along c.", "Carriers, in r²SCAN: a plasma energy of 2.55 eV, 1.31 states per eV per atom at the Fermi level, and a root mean square speed of 0.18 × 10⁶ m/s. The plasma energy is a root mean square over directions. It is 2.65 in the plane of a and b, and 2.34 along c. The density of states is averaged over much less than 0.1 eV, and a mean over that range differs from it.", "Scattering: λ = 0.61, and λ_tr = 0.63 with each collision counted by how much it turns the current. Half of λ_tr comes from phonons under 12.1 meV. The lifetime, by Drude's formula, is 6.68 fs.", "In μΩ cm, the resistivity is 1207 λ_tr over the square of the plasma energy in eV, times 0.97 for how fully 300 K excites the phonons, and times 0.99 for the rest: the current favours the states that scatter least, and the bands change within kT of the Fermi level. With only the temperature and the phonons' excitation changed, as in Ziman's formula, it rises by 0.351% per K at 300 K, and falls to 20.9 μΩ cm at 77 K, where that formula errs high. Half of the resistivity at 77 K comes from phonons under 10.4 meV.", "The mean free path, weighted by the current, is 1.82 nm. That is so short that a real crystal's resistivity would begin to saturate, below this value. A square wire 8 nm wide along a, the best of three directions at right angles, would have 121 μΩ cm, if its walls scatter every electron diffusely. Wires in other directions may differ: in our two tests on cubic metals, they gave up to 7% more in NiAl, and about twice as much in ReO₃.", "By Drude's formula, the resistivity is scaled from the plasma energy on the Fermi surface's mesh to the converged one. The mean free path isn't scaled, and its change with the mesh isn't given. With an eighth of the points on the mesh for the Fermi surface, the resistivity comes out within 1%, and the wire's differs by under 1%. The full mesh's density of states is within 3% of the converged one. The phonons' own mesh wasn't refined. At q = (0.5, 0, 0) and q = (0.5, 0, 0.5) in the reciprocal axes of the cell that is given, where a distortion would double the primitive cell, the phonons are merely interpolated, so an instability there could be missed.", "The Fermi level lies on a narrow peak, where the density of states is 87% above its mean over about 0.2 eV either way. The smeared phonons don't feel that peak, and scattering would wash it out, so λ may be too high.", "The remaining notes are on the crystal's structure and ground state.", "The magnetic order is undecided, since the lowest states are too close to rank with confidence. DFT often gives a metal weak moments that the real one lacks, so this one's may not be real."]}, "run_times": {"this_property": ["r²SCAN single point, 2 runs (10 atoms): 10 s (48 k-points) and 31 s (504 k-points) on 4 vCPUs (AMD EPYC).", "r²SCAN relaxation (10 atoms, 216 k-points, 5 steps): 36 s on 4 vCPUs (AMD EPYC).", "r²SCAN DFPT electron–phonon coupling with its ground state, Boltzmann resistivity and Eliashberg equations (10 atoms, 216 k-points, 8-point q-mesh, 4,096-point fine k- and q-mesh): 23 min on 60 vCPUs (Intel Xeon).", "Together these used 23 vCPU-hours."]}}